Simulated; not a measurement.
{"material": "amorphous Zr₅₆Hf₂₃La₁₃Si₈ oxide", "nominal_atomic_percent": {"Hf": 7.84, "La": 4.43, "O": 65.93, "Si": 2.73, "Zr": 19.08}, "how_its_cells_were_made": "The learned potential PET-MAD-S 1.6 cooled 6 melts of about 101 atoms (starting temperature 4000 to 4300 K) at 88 to 94 K/ps, with its pressure corrected to DFT's, to 45% of their starting temperature, and then to 300 K in a few ps. VASP, in r²SCAN+rVV10 without spin, then relaxed each glass's atoms and volume at 0 K. Springs kept the hot anions from pairing. So fast a quench leaves more disorder than a real glass has, and the composition may really crystallise or unmix.", "cell": "Number 5 of 6. One cell's values scatter about the glass's.", "atoms_in_the_cell": {"Hf": 8, "La": 4, "O": 66, "Si": 3, "Zr": 19}, "structure": {"method": "A learned potential's quench, last relaxed in r²SCAN+rVV10 by our DFT code.", "cubic_cell_side_angstrom": 10.823, "positions_angstrom": {"Hf": [[1.36, 9.51, 9.7], [2.79, 4.0, 6.97], [8.63, 0.6, 7.1], [0.97, 1.41, 5.87], [5.89, 3.23, 7.51], [5.17, 6.26, 2.48], [3.89, 9.57, 0.94], [3.84, 8.04, 8.25]], "La": [[3.1, 5.6, 10.68], [9.6, 5.78, 1.61], [3.72, 2.97, 3.65], [6.99, 9.9, 2.69]], "O": [[4.04, 4.78, 5.48], [2.28, 9.17, 7.02], [1.6, 8.84, 3.4], [10.44, 2.08, 4.52], [3.65, 7.53, 1.56], [5.99, 1.51, 3.47], [7.74, 8.85, 4.76], [1.67, 4.66, 8.77], [0.9, 4.9, 6.42], [7.49, 9.07, 10.16], [6.4, 7.75, 1.77], [5.08, 9.8, 5.58], [6.48, 5.02, 6.87], [1.81, 9.84, 0.87], [6.39, 2.0, 10.55], [9.93, 6.55, 8.38], [5.08, 7.34, 6.75], [6.01, 4.42, 3.14], [4.27, 3.79, 8.68], [10.53, 3.94, 2.7], [3.27, 5.27, 2.64], [2.22, 2.94, 10.6], [10.81, 9.19, 8.17], [4.71, 6.95, 9.59], [0.26, 6.14, 3.99], [2.8, 0.42, 5.42], [6.59, 1.15, 7.43], [3.49, 0.78, 0.67], [4.55, 0.91, 8.91], [8.03, 1.17, 1.73], [4.62, 3.08, 1.35], [1.13, 0.64, 9.62], [1.85, 3.17, 5.15], [3.4, 9.4, 9.74], [9.04, 4.44, 5.98], [10.3, 1.67, 7.33], [0.19, 7.73, 6.07], [10.42, 8.88, 10.68], [8.21, 3.79, 0.99], [10.69, 0.25, 2.13], [7.35, 7.13, 8.43], [5.7, 10.22, 0.52], [5.65, 6.5, 4.55], [1.98, 7.39, 9.25], [3.33, 7.39, 4.68], [8.48, 6.62, 10.6], [1.93, 2.23, 7.55], [4.4, 9.89, 2.91], [6.62, 3.01, 5.55], [0.08, 10.35, 5.79], [4.3, 2.37, 6.44], [5.5, 9.49, 8.08], [8.46, 5.94, 3.65], [7.38, 3.73, 8.8], [8.3, 9.5, 7.49], [0.9, 6.96, 1.41], [8.1, 6.78, 6.1], [3.04, 6.33, 7.05], [1.89, 2.06, 2.63], [5.6, 5.53, 0.67], [8.01, 0.75, 5.14], [8.1, 2.98, 3.59], [9.36, 8.31, 2.74], [9.81, 3.81, 9.05], [10.44, 2.25, 0.32], [8.4, 0.8, 9.19]], "Si": [[4.26, 6.41, 5.66], [0.66, 9.16, 6.68], [7.19, 1.95, 4.49]], "Zr": [[1.5, 1.21, 0.96], [0.7, 2.71, 9.12], [9.06, 8.28, 9.19], [4.49, 0.43, 6.93], [8.52, 2.63, 10.17], [8.37, 5.3, 7.82], [10.71, 4.16, 4.77], [6.47, 10.79, 9.54], [3.33, 9.51, 4.48], [7.15, 4.97, 4.86], [6.56, 7.12, 10.56], [9.32, 7.5, 4.64], [9.76, 2.08, 2.47], [6.59, 2.84, 1.8], [4.2, 2.29, 10.37], [6.8, 8.39, 6.53], [1.96, 6.77, 3.08], [0.98, 6.37, 7.74], [0.14, 9.11, 1.87]]}}, "density": {"method": "The volume that VASP's r²SCAN+rVV10 gave after the learned potential's quench.", "known_error": "It was 4% from the measured density (root mean square) in 45 oxide glasses and dense films.", "g_per_cm3": 6.36}, "thermal_conductivity": {"method": "Calculated by the harmonic theory of Allen and Feldman, in r²SCAN+rVV10 without spin, by our plane-wave PAW DFT code. That relaxed the cell's atoms again at its volume, to 0.003 eV/Å, and found its force constants by perturbation theory, at 500 eV and Γ. They were interpolated to 4×4×4 wavevectors, with the long-ranged forces of the Born charges. A mode's diffusivity sums its couplings to the others by the heat flux, and we gave that sum's delta function a Gaussian's standard deviation of 1.1 meV, which is four spacings of the lower half of the modes. The modes have Bose–Einstein statistics, and the structure is frozen at every temperature. Anharmonicity, the long free paths of sound waves, any electrons' heat and a film's interfaces are left out.", "known_error": "It usually reads low, and it failed its check on films. For about 55 bulk oxide glasses at room temperature, it gave a median 0.8 of the measured value, and 0.65 to 1.1 for eight in ten. About a quarter of those were measured as diffusivities, which we multiplied by our own heat capacities. For 19 oxide and nitride films the median was 0.8 too, but that range was 0.5 to 1.6, and it predicted the changes between one laboratory's films no better than assuming none. In–Zn and In–Ga–Zn oxides read 0.45 to 0.75, and no oxide of Hf or Zr could be checked. Other temperatures are nearly unchecked, and the cold values can be much lower still, as Si₃N₄'s was at 100 K.", "at_300_k_w_per_m_k": 0.857, "along_x_y_and_z_at_300_k_w_per_m_k": [0.912, 0.796, 0.864], "by_temperature_w_per_m_k": {"100 K": 0.421, "150 K": 0.589, "200 K": 0.711, "250 K": 0.797, "300 K": 0.857, "400 K": 0.931, "500 K": 0.972, "600 K": 0.996}}, "dielectric_response": {"method": "Perturbation theory in r²SCAN+rVV10 by our DFT code, on a shifted 2×2×2 mesh, with the ions' part from the harmonic modes at Γ. One soft mode can dominate that part in a cell.", "known_error": "These weren't themselves checked against measurements. In 356 oxide cells both constants were a median 2% above those of a method in VASP, whose static constant erred by about 25% against measured oxides. That one was 1.6 to 1.8 times too high for five of nine films with much La or Zr, and only 0.4 to 0.6 of the four highest measured constants, those of Nb₂O₅, SrTa₂O₆, LaLuO₃ and a bismuth borate.", "electronic_dielectric_constant": 4.42, "static_dielectric_constant": 22.7, "mean_born_charges_e": {"Hf": 4.9, "La": 4.39, "O": -2.48, "Si": 3.52, "Zr": 5.08}}, "run_times": ["r²SCAN+rVV10 relaxation, perturbation theory with a field and Allen–Feldman sums in our DFT code (100 atoms): 744 s on 16 vCPUs (AMD EPYC)."]}